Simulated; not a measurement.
{"formula": "SrGa2Ge2O8", "space_group": "P2_1/c", "property": "doping limits", "method": {"name": "r²SCAN supercells of the charged native defects, at one k-point, corrected for their size, and set against HSE06's band edges", "program": "VASP 6.6.1, with our DFT code for the band edges and the permittivity, and pydefect 0.10.1 for the correction", "known_error": "Where two crystals' limits differed by 0.75 eV or more, the one with the lower value had reached the higher measured carrier density in 26 of 26 p-type pairs, mostly against three oxides, and 36 of 47 n-type ones, and in wide gaps the limits can be too hopeful by 0.7 eV or more."}, "notes": ["The limits are from vacancies of Sr, Ga, Ge and O; the vacancy of a whole GeO₄ ion; interstitial Sr, Ga, Ge and O; the antisites O on Sr, O on Ga, O on Ge, Sr on O, Ga on O, Ga on Sr, Ge on O, Ge on Sr, Ge on Ga, Sr on Ga and Ga on Ge. Of the sites of O, only three were calculated. Net charges are in brackets, with any spin. With its electrons paired, each is taken at its usual charges, or, if it has none, at growing charges of both signs, up to one that is too great for it, and beyond 4 only as far as its ions' full charges lead. Unpaired electrons are tried where one of those states has a level for them. A listed state needn't be the defect's stable one anywhere in the gap, and at a high charge may include carriers that the host traps beside it. No molecular ion was calculated as an interstitial. The supercell has 104 atoms, and its images lie 12.5 Å apart. There, at one mean-value k-point, away from Γ, VASP relaxed 189 defect structures with PBEsol, and then, with r²SCAN, each defect's best at each charge that it held. A relaxation stops, often at its first step in the second functional, once it is predicted to gain under 4 meV more in the first or 8 meV in the second, and that gain is counted. One that runs out of steps may have up to 50 meV left. The size correction (after Kumagai and Oba) uses a static permittivity of 7.0 to 7.6 by axis.", "A limit is the Fermi level at which the first of these native defects costs nothing, and says nothing of whether a dopant dissolves or is shallow.", "The remaining notes are on the crystal's structure and ground state.", "The gap in r²SCAN is typically 20 to 30% too narrow, by our tests."], "caution": "Some of these results are doubtful; see the notes after them.", "structure": {"cell": {"a": 8.592, "b": 9.694, "c": 9.214, "beta": 90.51}, "sites": [["Sr", "4e", 0.2499, 0.0869, 0.1152], ["Ga", "4e", 0.069, 0.6934, 0.0532], ["Ga", "4e", 0.4329, 0.0762, 0.7348], ["Ge", "4e", 0.0618, 0.0799, 0.7428], ["Ge", "4e", 0.4411, 0.6986, 0.0575], ["O", "4e", 0.0166, 0.0789, 0.3089], ["O", "4e", 0.0666, 0.6271, 0.6183], ["O", "4e", 0.0697, 0.1976, 0.6001], ["O", "4e", 0.2448, 0.075, 0.8292], ["O", "4e", 0.2614, 0.6348, 0.0022], ["O", "4e", 0.4243, 0.1981, 0.5843], ["O", "4e", 0.433, 0.6296, 0.6174], ["O", "4e", 0.4809, 0.0917, 0.3055]], "relaxed_in": "r²SCAN", "starting_structure": "a measured one from the Crystallography Open Database"}, "values": {"host_band_gap_eV": 5.15, "p_type_limit_above_valence_band_eV": 2.37, "n_type_limit_below_conduction_band_eV": 0.32, "growth_for_these_limits": "the best for each doping", "are_only_lower_bounds": true}, "ground_state": {"method": "r²SCAN", "program": "our DFT code", "energy_above_hull_meV_per_atom": 0, "magnetic_order": "none"}, "notes_on_the_results": {"notes": ["Aligned by the mean electrostatic potential, HSE06's valence-band top lies 0.83 eV below r²SCAN's, and its conduction-band bottom 0.37 eV above r²SCAN's, whose gap is 3.94 eV with the supercell's settings. The chemical potentials are bounded by the crystal's competing phases, calculated in our DFT code with r²SCAN at 0 K, and by O₂ at 1000 K and 1 bar, with free energies from CODATA and the NIST-JANAF tables. Any lower form of its own formula is ignored.", "p-type limit: 2.37 eV, counted from the valence-band top into the gap. With the Fermi level there, Ge on Ga (+) costs nothing. This is in the growth that favours p-type doping most, with chemical potentials, counted from the elements at 0 K, of −5.99 eV for Sr, −3.57 eV for Ga, −3.39 eV for Ge and −1.10 eV for O, in equilibrium with O₂ gas at 1000 K and 1 bar, solid Ga₂O₃ from the Materials Project and solid Sr₂Ga₂GeO₇ from our own calculations. The limit depends on how stable solid Sr₂Ga₂GeO₇ really is, for which only a predicted structure was used.", "In that growth, with the Fermi level at the valence-band top, the formation energies, in the order in which the donors would pin it, are −2.37 eV for Ge on Ga (+), −3.48 eV for interstitial Sr (2+), −4.36 eV for interstitial Ga (3+), −2.19 eV for the O vacancy (2+), −3.40 eV for interstitial Ge (4+), −3.01 eV for Sr on O (4+), −2.80 eV for the GeO₄ vacancy (4+), −2.06 eV for interstitial Ge (3+, spin 1/2), −3.41 eV for Ga on O (5+), −1.33 eV for interstitial Ga (2+, spin 1/2), −2.00 eV for Sr on O (3+, spin 1/2), −2.49 eV for Ge on O (4+), −1.12 eV for interstitial Ge (2+), −1.55 eV for Ga on O (3+), −1.29 eV for Ga on O (4+, spin 1/2), −0.27 eV for Sr on O (2+), −0.38 eV for the GeO₄ vacancy (3+, spin 1/2), 0.29 eV for Ge on O (3+, spin 1/2), 0.91 eV for Ga on O (2+, spin 1/2), 0.95 eV for Ge on O (2+), 1.69 eV for Ge on Sr (3+, spin 1/2), 1.88 eV for Ge on Sr (2+), 1.36 eV for interstitial Ga (+), 1.51 eV for Ga on Sr (+), 5.17 eV for O on Ga (2+, spin 1/2), 5.39 eV for O on Ge (2+), 3.08 eV for Ge on Sr (+, spin 1/2), 3.29 eV for Ga on O (+), 5.50 eV for O on Ga (+, spin 1), 6.26 eV for O on Ge (+, spin 1/2) and 6.74 eV for O on Sr (+, spin 1/2). Where a defect costs more at a greater charge, by these energies it never takes that charge with the Fermi level in the gap. For a lower form of Sr on O (4+), a lower form of Ga on O (5+) and Ge on O (6+) there is only a rough estimate from PBEsol, by which each would pin the Fermi level later. Ge on Ga (+) has 4 O at 1.76 Å, where Ga had 4 O at 1.81 to 1.85 Å.", "n-type limit: 0.32 eV, counted from the conduction-band bottom into the gap. With the Fermi level there, Ga on Ge (−) costs nothing. This is in the growth that favours n-type doping most, with chemical potentials, counted from the elements at 0 K, of −4.26 eV for Sr, −1.19 eV for Ga, 0.00 eV for Ge and −2.76 eV for O, in equilibrium with elemental Ge, solid SrGe₄O₉ from the Materials Project and solid Sr₂Ga₂GeO₇ from our own calculations. The limit depends on how stable solid Sr₂Ga₂GeO₇ really is, for which only a predicted structure was used.", "In that growth, with the Fermi level at the conduction-band bottom, the formation energies, in the order in which the acceptors would pin it, are −0.32 eV for Ga on Ge (−), 0.04 eV for interstitial O (2−), 0.78 eV for the Sr vacancy (2−), 1.23 eV for the Ga vacancy (3−), 1.84 eV for O on Sr (4−), 3.02 eV for the Ge vacancy (4−), 1.61 eV for Ge on O (2−), 6.26 eV for O on Ge (6−), 1.15 eV for Sr on Ga (−), 3.47 eV for O on Sr (3−, spin 1/2), 6.31 eV for O on Ge (5−, spin 1/2), 4.32 eV for the Ge vacancy (3−, spin 1/2), 4.37 eV for Ga on O (3−), 4.47 eV for O on Ga (3−), 6.28 eV for O on Ge (4−), 3.27 eV for the Ga vacancy (2−, spin 1/2), 1.83 eV for Ge on O (−, spin 1/2), 3.69 eV for Ga on O (2−, spin 1/2), 1.92 eV for interstitial O (−, spin 1/2), 2.05 eV for Ga on Sr (−), 2.18 eV for Ge on Ga (−), 7.12 eV for O on Ge (3−, spin 1/2), 5.25 eV for O on Sr (2−), 6.27 eV for O on Ga (2−, spin 1/2), 3.34 eV for Ga on O (−), 7.74 eV for O on Ge (2−), 4.15 eV for the Sr vacancy (−, spin 1/2), 7.93 eV for O on Sr (−, spin 1/2), 8.35 eV for O on Ga (−) and 10.17 eV for O on Ge (−, spin 1/2). Where a defect costs more at a greater charge, by these energies it never takes that charge with the Fermi level in the gap. For O on Ga (5−) there is only a rough estimate from PBEsol, by which it would pin the Fermi level later. Ga on Ge (−) has 4 O at 1.84 Å, where Ge had 4 O at 1.75 Å.", "HSE06 often falls short in a gap this wide. DD-RSH-CAM, a hybrid whose exact exchange follows the crystal's screening in r²SCAN, puts the band edges 7.6 eV apart, by our DFT code and without spin–orbit coupling. In oxides that is often 0.5 eV or more too wide. With its edges in place of HSE06's, the same defects would give a p-type limit of 4.12 eV and an n-type limit of 1.01 eV. That can't be trusted across so large a difference, but the limits from HSE06 are probably too hopeful.", "O on Sr (2+), O on Ga (3+), O on Ge (4+), O on Ge (3+) and Ga on Sr (2+) are left out, since each doesn't hold that charge here, and takes electrons from the valence band or from distant atoms. Sr on O (2−), Sr on O (−), Ga on Ge (3−), Ga on Ge (2−), Ge on O (4−) and Ge on O (3−) are left out, since each doesn't hold that charge here, and gives electrons to the conduction band or to distant atoms. Whether a defect holds a charge was tested only in PBEsol or r²SCAN, so a state that is left out might be held with the Fermi level between r²SCAN's band edge and HSE06's. The n-type limit lies beyond r²SCAN's own band edge, so such a state could pin the Fermi level sooner. A hole or an electron in a wide orbital that is made of a band's own states is taken to move with that band's edge from r²SCAN to HSE06. The formation energies above include that change, which is 0.75 eV for Ge on Ga (−)."]}, "run_times": {"this_property": ["Our DFT code, r²SCAN single point (52 atoms, 16 k-points): 18 s on 16 vCPUs (AMD EPYC).", "Our DFT code, HSE06 single point (52 atoms, 8 k-points): 2.4 min on 32 vCPUs (AMD EPYC).", "Our DFT code, r²SCAN single point with band energies (52 atoms, 36 k-points, bands at 4 k-points): 25 s on 16 vCPUs (AMD EPYC).", "Our DFT code, r²SCAN DFPT Γ-point phonons, permittivity and Born charges with their ground state (52 atoms, 16 k-points, further k-points of its own for the field's response): 5.2 min on 16 vCPUs (AMD EPYC).", "pydefect, finite-size charge corrections, 251 runs: 2 to 3 s each on 4 vCPUs (AMD EPYC), summing to 9.4 min.", "Our DFT code, r²SCAN DFPT permittivity and Born charges with their ground state (52 atoms, 16 k-points, further k-points of its own for the field's response): 74 s on 16 vCPUs (AMD EPYC).", "Our DFT code, RPA@r²SCAN dielectric matrix at one q-point with its ground state (52 atoms, 1 k-point, 3,201 empty bands, 100 eV screening cutoff): 3.0 min on 16 vCPUs (AMD EPYC).", "Our DFT code, DD-RSH-CAM single point (52 atoms, 8 k-points): 3.3 min on 32 vCPUs (AMD EPYC).", "Its runs, timed or not, include those on the perfect crystal, and any on an element, but not those behind its hull of competing phases."]}}